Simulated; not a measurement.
{"formula": "Sc3Co8Sn", "space_group": "P3m1", "property": "plasma frequency and Fermi velocity", "method": {"name": "r²SCAN", "program": "The DFT code and BoltzTraP2 26.3.1", "known_error": "In our tests on 28 metals, its plasma frequencies missed the measured ones by 13% in the median and were mostly too high, most of all in the magnets Fe and FeSn, at 1.7 and 2.6 times the measured."}, "notes": ["BoltzTraP2 interpolated the bands from 349 irreducible k-points. The sums over the Fermi surface are at 300 K, without spin–orbit coupling. The plasma frequency is Drude's, unscreened. All electrons are taken to have one mean free path λ, which isn't calculated. Correlations that make electrons heavier are left out.", "These are the figures of the magnetic order that is given, and can change much with that order.", "The remaining notes are on the crystal's structure and ground state.", "r²SCAN puts the magnetic metals Cr, Fe and Co too low in energy beside many of their compounds, so one that has been made can seem unstable, most of all where that element is among its competing phases.", "r²SCAN can give a metal moments that are too large, or that the real one lacks, and can choose the wrong order."], "caution": "The crystal's structure or ground state is in some doubt; see the notes after the results.", "values": {"plasma_frequency_eV": 2.36, "rms_fermi_velocity_1e5_m_per_s": 2.05, "resistivity_times_mean_free_path_1e-16_ohm_m2": 20.7, "lowest_plasma_frequency_eV": 2.35, "highest_plasma_frequency_eV": 2.4, "resistivity_times_mean_free_path_along_best_axis_1e-16_ohm_m2": 20.4, "resistivity_times_mean_free_path_along_worst_axis_1e-16_ohm_m2": 21.4, "spin_polarisation_of_current_percent": -8}, "structure": {"cell": {"a": 4.851, "c": 8.113}, "sites": [["Sc", "1a", 0, 0, 0], ["Sc", "1a", 0, 0, 0.3778], ["Sc", "1b", "1/3", "2/3", 0.5127], ["Co", "1c", "2/3", "1/3", 0.435], ["Co", "1c", "2/3", "1/3", 0.9442], ["Co", "3d", 0.4983, 0.5017, 0.1924], ["Co", "3d", 0.8346, 0.1654, 0.6883], ["Sn", "1b", "1/3", "2/3", 0.8811]], "relaxed_in": "r²SCAN", "starting_structure": "a calculated one from the Alexandria database"}, "ground_state": {"method": "r²SCAN", "program": "dft", "energy_above_hull_meV_per_atom": 27, "magnetic_order": "ferromagnetic"}, "notes_on_the_results": {"notes": ["The plasma frequency is 2.35 eV in the ab plane and 2.40 along c, with a root mean square of 2.36.", "The resistivity times λ is 20.4 × 10⁻¹⁶ Ω m² in the ab plane and 21.4 along c, with a harmonic mean of 20.7.", "The mean plasma frequency is 1.60 eV for the majority spin and 1.74 eV for the minority spin, which add in squares. In these sums the two spins have 0.10 and 0.60 states per eV and atom, with root-mean-square velocities of 3.61 and 1.64 × 10⁵ m/s. With one relaxation time, the current's spin polarisation is 8%, in favour of the minority spin.", "The remaining notes are on the crystal's structure and ground state.", "In its magnetic order, a distortion strains the crystal by up to 0.5% and shifts atoms by up to 0.04 Å, which is averaged out in the structure that is given."]}, "run_times": {"this_property": ["r²SCAN single point with band energies, 3 runs (12 atoms, 504 k-points, spin-polarised): from 82 s (bands at 124 k-points) to 2.2 min (bands at 320 k-points) on 16 vCPUs (AMD EPYC), summing to 5.3 min.", "BoltzTraP2, band interpolation and Boltzmann transport, 2 runs (12 atoms): 7 s (19 bands, 124 irreducible k-points) and 7 s (20 bands, 349 irreducible k-points) on 4 vCPUs (AMD EPYC).", "Together these used 86 vCPU-minutes."]}}